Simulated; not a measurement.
{"formula": "V2O5", "space_group": "Pnma", "property": "Seebeck coefficient against doping and temperature", "of": {"carriers": "holes"}, "method": {"name": "Boltzmann equation at a constant relaxation time, on r²SCAN's bands with spin–orbit coupling and without rVV10", "program": "The DFT code and BoltzTraP2 26.3.1", "known_error": "In our only tests with gaps over 1 eV in r²SCAN, on three oxides and TiCoSb, whose gaps reach 2.2 eV, it fell short of all 14 measured coefficients, typically by a third. Our checks add no k-points between the lines that a note describes, so a value can occasionally be off by several times what they show, above all where many bands cross near an edge, as in a supercell."}, "notes": ["Each mass is that of one parabolic band with as many holes and the same conductivity or Seebeck coefficient.", "The values without an axis are for grains of all orientations side by side.", "While one sign of carrier conducts, the coefficient depends on how the relaxation time changes with energy, and not on its length. The second set of values has scattering in proportion to the density of states, which in doped crystals missed measurements by more, nearly always falling short, and sometimes had the wrong sign.", "Doping only moves the Fermi level in the static crystal's bands, which is crude at 10²¹ per cm³. Phonon drag and polarons are left out, and whether the crystal can be so doped or so heated isn't calculated.", "The remaining notes are on the crystal's structure and ground state.", "In our tests on thirteen oxides of pentavalent V, the gap in r²SCAN was from 13% narrower than the measured one to 30% wider, and more often wider."], "caution": "Some of these results are doubtful; see the notes after them.", "values": {"net_doping_per_cm3": [1e+18, 1e+19, 1e+20, 1e+21], "seebeck_coefficient_microvolt_per_K": {"300 K": [752, 554, 356, 167], "600 K": [827, 629, 431, 235], "900 K": [868, 669, 471, 274]}, "seebeck_coefficient_with_scattering_by_density_of_states_microvolt_per_K": {"300 K": [693, 495, 299, 119], "600 K": [791, 593, 395, 204], "900 K": [844, 646, 448, 253]}, "seebeck_coefficient_by_axis_microvolt_per_K": {"a": {"300 K": [752, 554, 357, 165], "600 K": [820, 622, 424, 227], "900 K": [855, 657, 458, 260]}, "b": {"300 K": [757, 559, 361, 172], "600 K": [834, 636, 438, 242], "900 K": [880, 681, 483, 286]}, "c": {"300 K": [741, 542, 345, 158], "600 K": [829, 631, 433, 239], "900 K": [871, 672, 474, 277]}}, "conductivity_over_relaxation_time_1e18_per_ohm_m_s": {"300 K": [0.006, 0.06, 0.59, 5.2], "600 K": [0.0039, 0.039, 0.39, 3.6], "900 K": [0.003, 0.03, 0.3, 2.9]}, "conductivity_over_relaxation_time_by_axis_1e18_per_ohm_m_s": {"a": {"300 K": [0.0082, 0.082, 0.81, 7.2], "600 K": [0.0052, 0.052, 0.52, 4.8], "900 K": [0.0039, 0.039, 0.38, 3.7]}, "b": {"300 K": [0.0065, 0.065, 0.65, 5.8], "600 K": [0.0045, 0.045, 0.44, 4.2], "900 K": [0.0036, 0.036, 0.36, 3.5]}, "c": {"300 K": [0.0033, 0.033, 0.33, 2.7], "600 K": [0.0021, 0.021, 0.21, 1.9], "900 K": [0.0016, 0.016, 0.16, 1.6]}}, "fermi_level_below_the_valence_band_top_eV": {"300 K": [-0.17, -0.11, -0.05, 0.02], "600 K": [-0.4, -0.28, -0.16, -0.03], "900 K": [-0.64, -0.46, -0.28, -0.1]}, "conductivity_mass_in_electron_masses": {"300 K": [4.7, 4.7, 4.7, 5.4], "600 K": [7.2, 7.2, 7.2, 7.7], "900 K": [9.3, 9.3, 9.3, 9.7]}, "seebeck_mass_in_electron_masses": {"300 K": [7.4, 7.4, 7.4, 7.1], "600 K": [6.6, 6.6, 6.6, 6.5], "900 K": [6.0, 6.0, 6.0, 5.9]}, "highest_power_factor_over_relaxation_time_1e10_W_per_m_K2_s": {"300 K": 15, "600 K": 20, "900 K": 22}, "doping_at_that_power_factor_per_cm3": {"300 K": 9e+20, "600 K": 1e+21, "900 K": 1e+21}, "seebeck_coefficient_at_that_power_factor_microvolt_per_K": {"300 K": 179, "600 K": 235, "900 K": 274}, "gap_of_these_bands_eV": 2.33}, "structure": {"cell": {"a": 9.897, "b": 3.555, "c": 9.849}, "sites": [["V", "4c", 0.0703, 0.25, 0.1064], ["V", "4c", 0.374, 0.25, 0.0168], ["O", "4c", 0.0711, 0.25, 0.5372], ["O", "4c", 0.2441, 0.25, 0.1437], ["O", "4c", 0.2882, 0.25, 0.8826], ["O", "4c", 0.4359, 0.25, 0.544], ["O", "4c", 0.4955, 0.25, 0.2523]], "relaxed_in": "r²SCAN+rVV10", "starting_structure": "a calculated one from the Materials Project"}, "ground_state": {"method": "r²SCAN+rVV10", "program": "dft", "energy_above_hull_meV_per_atom": 26, "magnetic_order": "none"}, "notes_on_the_results": {"notes": ["The bands have a gap of 2.33 eV, against a gap of 2.33 eV without spin–orbit coupling.", "Within 0.3 eV of their top, the valence bands have maxima at a point near k = (0, 0.32, 0.5) (2 valleys, shared by 2 bands), at the zone-boundary point k = (0.5, 0.5, 0) (one valley, 0.08 eV lower), at the zone-boundary point k = (0, 0.5, 0.5) (one valley, shared by 2 bands, 0.10 eV lower), at a point near k = (0.08, 0.35, 0) (2 valleys, 0.19 eV lower) and further off at other points. Here k is in the reciprocal axes of the conventional cell. Valleys with a barrier of under 15 meV between them count as one. Where two bands cross, the interpolation can make the crossing look like a valley.", "The sums count the calculated bands' states within 1.2 eV of the band edges, with BoltzTraP2's limit on the Fermi function's argument (fd._FD_XMAX) set to 60. For the second set, our script finds the mean squared velocity at each energy in bins of 0.005 meV, on up to eight randomly shifted k-meshes.", "BoltzTraP2 interpolated the bands from 315 k-points that symmetry leaves distinct, and misses further points near the edges by about 1 meV. The crystal's lattice planes lie up to 9.9 Å apart, so each k-point near a band edge was put on a line of 12 across the zone, at right angles to those planes. As a check, the sums were repeated with lines of half as many, and with a Fourier series that is smoother from one line to the next, each time with other random shifts. That changes the given tables of Seebeck coefficients and conductivities by 5% or less, with a coefficient's size taken as at least 86 μV/K and at most 500.", "The highest power factor is sought among the dopings of 10¹⁷ to 10²¹ per cm³ that give the coefficient the carriers' own sign, and leave the Fermi level within 0.5 eV of the gap. At 600 and 900 K it is still rising at one of those limits.", "The remaining notes are on the crystal's structure and ground state.", "The crystal lies 26 meV per atom above another structure of this formula, one from our own calculations in space group P4/n."]}, "run_times": {"this_property": ["r²SCAN single point (28 atoms, 32 k-points): 16 s on 4 vCPUs (AMD EPYC).", "r²SCAN single point (28 atoms, 108 k-points): 9 s on 16 vCPUs (AMD EPYC).", "r²SCAN single point with band energies, 3 runs (28 atoms, 32 k-points): from 8 s (bands at 30 k-points) to 13 s (bands at 67 k-points) on 16 vCPUs (AMD EPYC), summing to 29 s.", "r²SCAN+SOC single point with band energies, 4 runs (28 atoms, 32 k-points): from 25 s (bands at 28 k-points) to 3.5 min (bands at 108 k-points) on 16 vCPUs, summing to 6.8 min.", "BoltzTraP2, band interpolation and Boltzmann transport, 3 runs (28 atoms, 23 bands): from 18 s to 20 s (both of those: 315 irreducible k-points) on 4 vCPUs (AMD EPYC), summing to 58 s.", "BoltzTraP2, band interpolation and search for valleys (28 atoms, 23 bands, 104 irreducible k-points): 3 s on 4 vCPUs (AMD EPYC).", "Together these used 2.1 vCPU-hours."]}}